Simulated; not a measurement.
{"formula": "TiSi2", "space_group": "Cmcm", "property": "relaxed structure and formation energy", "method": {"name": "r²SCAN", "program": "dft", "known_error": "On alloys and other crystals with few anions or none in our tests, it missed measured formation enthalpies by 0.05 eV per atom and volumes by 1.5% on average. Its competing phases and elements may have used any of our builds. Put on one zero, their energies agreed within 0.13 meV per atom in nine of ten, but about one magnetic run in fifty ended in another state."}, "notes": ["A learned potential took the relaxation's first steps, and DFT finished it. No distortion of lower symmetry was looked for, except any that an order of spins or orbitals brings, so the crystal may be unstable against one.", "The hull is built from a list of measured and predicted phases of these elements, in the same method. Most of those were relaxed by a learned potential and then loosely by DFT, which in a few left the potential's cell as it was.", "In our tests the cohesive energies of 22 transition metals missed by 0.4 eV per atom on average, and a compound carries its elements' errors in proportion.", "The states at the Fermi level are averaged over about 0.1 eV.", "A label such as Si1 counts that element's sites, in the structure's order.", "The formation energy is relative to ω-Ti (lower in r²SCAN than its usual form) and diamond Si."], "structure": {"cell": {"a": 3.526, "b": 13.509, "c": 3.567}, "sites": [["Ti", "4c", 0, 0.1032, 0.25], ["Si", "4c", 0, 0.4417, 0.25], ["Si", "4c", 0, 0.7503, 0.25]], "relaxed_in": "r²SCAN", "before_relaxation": {"source": "a calculated one from the Materials Project", "space_group": "Cmcm", "cell": {"a": 3.53, "b": 13.519, "c": 3.565}, "sites": [["Ti", "4c", 0, 0.1031, 0.25], ["Si", "4c", 0, 0.4417, 0.25], ["Si", "4c", 0, 0.7503, 0.25]]}}, "values": {"formation_energy_eV_per_atom": -0.547, "energy_above_hull_meV_per_atom": 0, "cohesive_energy_eV_per_atom": 5.22, "band_gap_eV": 0.0, "states_at_fermi_level_per_eV_per_atom": 0.24, "unenhanced_sommerfeld_coefficient_mJ_per_K2_per_mol_of_atoms": 0.57, "density_g_per_cm3": 4.07, "volume_Å3_per_atom": 14.16, "magnetic_order": "none", "dimensions_of_bonding": 3, "is_polar": false, "nearest_neighbours_Å": {"Si–Si": 2.38, "Ti–Si": 2.58}, "neighbours": {"Ti": "10 Si (4 at 2.58, 4 at 2.66 and 2 at 2.80 Å) and 2 Ti at 3.31 Å", "Si1": "2 Si at 2.38 Å and 6 Ti (4 at 2.58 and 2 at 2.80 Å)", "Si2": "4 Si at 2.51 Å and 4 Ti at 2.66 Å"}, "lowest_mixture_of_other_formulas": [{"formula": "TiSi", "space_group": "Pnma", "share_of_atoms": 0.667, "formation_energy_eV_per_atom": -0.796, "structure_is_from": "the Materials Project"}, {"formula": "Si", "share_of_atoms": 0.333}], "energy_above_that_mixture_meV_per_atom": -16}, "measured": ["Measured on TiSi2 (face-centred orthorhombic, Fddd): Sommerfeld coefficient 1.12 mJ/(K²·mol of atoms) (single crystal, low-temperature heat capacity).", "Measured on TiSi2 (Fddd): Sommerfeld coefficient 1.12 mJ/(K² mol of atoms) (from 1.6 to 22 K, from the heat capacity, on a single crystal).", "Measured: band gap 0 eV (C49, metallic, no gap).", "Measured: density 3.9 g/cm³ (C49).", "Measured: density 3.85 g/cm³ (C49, X-ray).", "Measured on TiSi2 (Fddd): formation enthalpy -160 kJ/mol (mass spectrometry).", "Measured on TiSi2 (orthorhombic, Fddd): formation enthalpy -42.9 kcal/mol, or -0.62 eV/atom.", "Measured on TiSi2 (Fddd): formation enthalpy -170.9 kJ/mol (powder, high-temperature calorimetry).", "Measured on TiSi2 (Fddd): volume 14.14 Å³/atom (diffraction)."], "notes_on_the_results": {"notes": ["Another structure of this formula, a measured one (COD 1532210) in space group Fddd, lies 23 meV per atom above the crystal.", "The relaxed crystal is itself among the listed phases, one from the Materials Project, and the Materials Project or the COD lists a sample in its space group.", "This formula's usual form at room temperature is the measured one in space group Fddd, though that isn't the lowest in this calculation.", "No lower state came from starting with parallel spins.", "Its electrons could fill whole bands, but these overlap the next by at least 1.04 eV."]}, "run_times": {"relaxation_and_ground_state": ["r²SCAN single point, 5 runs (6 atoms): from 7 s (384 k-points, light settings) to 11 s (384 k-points, spin-polarised, light settings) on 4 vCPUs (Intel Xeon), summing to 44 s.", "r²SCAN relaxation (6 atoms, 540 k-points, 6 steps): 12 s on 4 vCPUs (Intel Xeon 6975P-C).", "r²SCAN single point with band energies (6 atoms, 540 k-points, bands at 400 k-points): 5 s on 16 vCPUs (AMD EPYC).", "Together these used 5.1 vCPU-minutes."]}}